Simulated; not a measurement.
{"formula": "Pd16S7", "space_group": "I-43m", "property": "dilute substitutional solute", "of": {"solute": "Cu"}, "method": {"name": "r²SCAN supercell, relaxed in a fixed cell and corrected for its strain", "program": "dft", "known_error": "In pure non-magnetic metals, plain r²SCAN missed 22 measured heats of solution by 0.13 eV on average and up to 0.5, 32 changes of volume by 0.6 Å³ and up to 3.8, with transition metals' the worst, and 18 bindings with a vacancy by 0.07 eV and up to 0.2, and all three heats at saturation were 0.3 to 0.7 eV too high; no compound was checked."}, "notes": ["One atom of Cu took the place of one of Pd or S in a supercell of 92 atoms that repeats every 12.7 Å, and the atoms were relaxed in the fixed cell. Each of four unlike sites was calculated.", "An element's sites are numbered in the order in which the structure lists them."], "values": {"replaces": "Pd", "site": ["Pd", "8c", 0.1159, 0.1159, 0.1159], "heat_of_solution_from_its_element_eV": -0.11, "chemical_potential_of_the_replaced_atom_for_that_heat_from_its_element_eV": -0.08, "heat_of_solution_at_saturation_eV": 0.05, "change_of_volume_Å3_per_solute_atom": -2.3}, "structure": {"cell": {"a": 8.986}, "sites": [["Pd", "8c", 0.1159, 0.1159, 0.1159], ["Pd", "24g", 0.1692, 0.1692, 0.4175], ["S", "6b", 0, 0.5, 0.5], ["S", "8c", 0.3438, 0.3438, 0.3438]], "relaxed_in": "r²SCAN", "starting_structure": "a measured one from the Crystallography Open Database"}, "ground_state": {"method": "r²SCAN", "program": "dft", "energy_above_hull_meV_per_atom": 0, "magnetic_order": "none"}, "notes_on_the_results": {"notes": ["Its heat of solution on Pd1 is −0.11 eV, counted from fcc Cu (space group Fm-3m), so dissolving it gives off heat. That is for the growth of the host that favours the solute most, with a chemical potential, counted from the element at 0 K, of −0.08 eV for Pd, in equilibrium with solid PdS from the Materials Project. The heat would be 0.17 eV on Pd2, 1.34 eV on S2 and 1.52 eV on S1, in the growth that favours each. So those differences needn't be site preferences. The Cu prefers the site of Pd1 to that of S2 by 1.50 eV where the host is grown poorest in Pd, and the site of Pd1 to that of S2 by 1.44 eV where it is poorest in S. At saturation the heat on Pd1 is 0.05 eV, with chemical potentials, counted from the elements at 0 K, of −0.17 eV for Cu and −0.08 eV for Pd, in equilibrium with solid PdS from the Materials Project and solid PdCu from the Materials Project. The higher the heat at saturation, the less dissolves.", "With the Cu on Pd1, relaxing moves the nearest atoms: 3 S by 0.02 Å inwards; 6 Pd by 0.03 Å inwards on average. The Cu ends 0.03 Å off the site, and as nearest neighbours has 3 S at 2.47 Å and 6 Pd at 2.75 to 2.92 Å. By the cell's stress and the host's bulk modulus, each atom of Cu would shrink the crystal by 2.3 Å³, or 15% of a mean atom's volume. The Cu has next to no moment.", "On Pd2 the Cu would change the volume by −2.6 Å³, and has 2 S at 2.23 Å. On S2 it would change the volume by +0.4 Å³, and has 6 Pd at 2.48 to 2.53 Å. On S1 it would change the volume by −3.0 Å³, ends 1.28 Å off the site, and has 8 Pd at 2.44 to 2.88 Å and 2 S at 2.56 to 2.89 Å.", "No site between the atoms was calculated. Each cell was relaxed again after the Cu had been pushed 0.3 Å off its place, so that no symmetry could hold it. That lowered the cell's energy by 0.48 eV for the lone Cu on S1, and the results above are for that form. A lower form may still have been missed. Zero-point motion and the entropy of vibrations are left out."]}, "run_times": {"this_property": ["Choice of a supercell: 2 s on 16 vCPUs (Intel Xeon).", "r²SCAN single point (23 atoms, 500 k-points): 47 s on 4 vCPUs (AMD EPYC 9R45).", "r²SCAN single point, 12 runs: from 19 s (23 atoms, 500 k-points) to 7.8 min (92 atoms, 5×5×5 k-mesh) on 16 vCPUs (AMD EPYC), summing to 33 min.", "r²SCAN relaxation in a fixed cell, 13 runs (92 atoms, 16 k-points): from 49 s (4 steps) to 5.5 min (10 steps) on 16 vCPUs (AMD EPYC), summing to 24 min.", "Together these used 15 vCPU-hours.", "Its runs, timed or not, include those on the perfect crystal, but not any shared ones behind its elements' energies and its competing phases."]}}